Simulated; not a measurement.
{"formula": "Sr3B2S6", "space_group": "C2/c", "property": "point defect", "of": {"defect": "S on B's site"}, "method": {"name": "HSE06 supercell at one k-point, with the atoms held where r²SCAN left them after a search in PBEsol, and corrected for its size", "program": "VASP 6.6.1, with our DFT code for the band gap and the permittivities, and pydefect 0.10.1 for the correction", "known_error": "This sort of defect wasn't checked systematically, but donors' levels deeper than 0.1 eV were 0.3 eV from measured ones on average, and anion vacancies' 0.5 eV; it binds localised holes less deeply than our study in r²SCAN, by up to 2 eV in the widest gaps."}, "notes": ["Charges from +3 to −3 were calculated, in a supercell of 66 atoms whose images lie 10.2 Å apart. There, at one mean-value k-point, away from Γ, VASP relaxed 27 defect structures with PBEsol, and then, with r²SCAN, the best at each charge that the defect held. A relaxation stops, often at its first step in the second functional, once it is predicted to gain under 4 meV more in the first or 8 meV in the second, and that gain is counted. One that runs out of steps may have up to 50 meV left. The size correction (after Kumagai and Oba) uses a static permittivity of 8.8 to 9.2 by axis.", "VASP then ran HSE06 on six of the defect's structures and on the perfect cell, with the atoms held. Those are the states that were stable in r²SCAN or might become so, and the hybrid hasn't tested any other charge. The valence-band top is the perfect cell's highest level, moved by r²SCAN's step from its k-point to the true top, and the gap of 3.3 eV is HSE06's by our DFT code.", "Only the nearest neighbours are listed, so longer bonds may be left out.", "The remaining notes are on the crystal's structure and ground state.", "The gap in r²SCAN is typically 20 to 30% too narrow, by our tests."], "caution": "Some of these results are doubtful; see the notes after them.", "values": {"host_band_gap_eV": 3.3, "stable_charges": [1, -1, -3], "transition_levels": [{"charges": "+1/-1", "above_valence_band_eV": 1.27, "below_conduction_band_eV": 2.03}, {"charges": "-1/-3", "above_valence_band_eV": 2.71, "below_conduction_band_eV": 0.59}]}, "structure": {"cell": {"a": 10.241, "b": 6.646, "c": 15.512, "beta": 102.3}, "sites": [["Sr", "4e", 0, 0.0192, 0.25], ["Sr", "8f", 0.1628, 0.4862, 0.5868], ["B", "8f", 0.1386, 0.3967, 0.8649], ["S", "8f", 0.0744, 0.2027, 0.9294], ["S", "8f", 0.111, 0.3416, 0.3923], ["S", "8f", 0.2218, 0.3069, 0.7801]], "relaxed_in": "r²SCAN", "starting_structure": "a measured one from the Crystallography Open Database"}, "ground_state": {"method": "r²SCAN", "program": "our DFT code", "energy_above_hull_meV_per_atom": 0, "magnetic_order": "none"}, "notes_on_the_results": {"notes": ["As the Fermi level rises through the gap, the defect's charge goes from +1 to −1, then −3. (+1/−1) lies 1.27 eV above the valence-band top and 2.03 eV below the conduction-band bottom. It takes more than one electron at once (negative U), and there the charge 0 lies 0.25 eV higher. (−1/−3) lies 2.71 eV above the valence-band top and 0.59 eV below the conduction-band bottom. It takes more than one electron at once (negative U), and there the charge −2 lies 0.28 eV higher.", "Counting from the valence-band top, the study from r²SCAN's energies, in the same gap, has (+1/0) unsettled at 1.10 eV; (0/−1) at 1.36 eV; (−1/−3) at 2.70 eV. That study's energy at a charge of 0 isn't plain r²SCAN's, whose self-interaction tends to spread a carrier. The trapped hole's energy is taken from its orbital, as calculated in the same structure without that carrier.", "At a charge of +1, it has 3 S at 2.05 Å, where B had 3 S at 1.83 Å, and lies 0.7 Å off the site. At a charge of −1, it has 2 S at 2.05 Å, where B had 3 S at 1.83 Å (of which 1 S is now 3.44 Å away), and lies 1.5 Å off the site. At a charge of −3, it has 1 B at 2.04 Å, 1 S at 2.07 Å and 1 Sr at 2.98 Å, where B had 3 S at 1.83 Å (of which 2 S are now 3.12 to 3.68 Å away), and lies 1.9 Å off the site.", "With self-interaction taken out, the study in r²SCAN traps a hole 1.36 eV from the valence-band top, at a charge of 0. Methods can differ by half an eV or more on such a carrier, even on one structure.", "HSE06 often makes so wide a gap too narrow, by a few tenths of an eV or, in the widest, by over 2 eV, so levels may lie further from one edge or both than is given, and one just inside the true gap may be missed."]}, "run_times": {"this_property": ["Our DFT code, r²SCAN single point (22 atoms, 24 k-points): 12 s on 4 vCPUs (AMD EPYC).", "Our DFT code, HSE06 single point with band energies (22 atoms, 30 k-points, bands at 4 k-points): 2.3 min on 32 vCPUs (AMD EPYC).", "Our DFT code, r²SCAN single point with band energies (22 atoms, 36 k-points, bands at 4 k-points): 18 s on 4 vCPUs (AMD EPYC).", "Our DFT code, r²SCAN DFPT Γ-point phonons, permittivity and Born charges with their ground state (22 atoms, 32 k-points, further k-points of its own for the field's response): 81 s on 16 vCPUs (AMD EPYC).", "pydefect, finite-size charge corrections, 38 runs: 2 to 4 s each on 4 vCPUs (AMD EPYC), summing to 91 s.", "Its runs, timed or not, include those on the perfect crystal, and the semilocal search for the defect's structures."]}}